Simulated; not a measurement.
{"material": "amorphous SiO₂/largely crystalline HfO₂ with an oxide layer of 50% B and 50% Sc, at 10.9×10¹⁴ cations/cm²", "family": "thinner and thicker dipole layers between amorphous silica and largely crystalline hafnia", "design": {"dopant": "Sc", "codopant": "B", "share": 50, "cations": 12}, "added_cations_1e14_per_cm2": {"B": 5.44, "Sc": 5.44}, "method": "Learned potentials made this structure. NEP89 quenched the two films, and PET-MAD relaxed them, and then, with every mass set to 25 u, melted the middle of the stack at 5000 K, held it at 3200 K for 4.5 ps, cooled it to 1400 K in 9 ps and then to 100 K, and relaxed it. r²SCAN at 500 eV (PAW, Γ point, dipole correction) then relaxed it for up to 12 steps, towards 0.12 eV/Å. Atoms tagged 0 stayed where the potentials put them, and those tagged 2 moved as one body. The undoped stacks' and crystalline oxides' values were calculated beforehand in the DFT code, with the same PAW files. A threshold shift is the vacuum step of a blank, which is the same stack with a layer of HfO₂, less this stack's. The blank's layer has as many cations as this one. What HSE06 adds to the blank is taken from a blank with eight. No cell was tested for whether bonds still join the silica to the hafnia.", "check_against_measurements": "At this dose the method failed its check. With La, Al and Y, mean shifts from the blank were 0.37 V off, where predicting no shift gives 0.29, though the three came out in the measured order. From the stack with no layer, which wasn't the check's zero, they were 0.20 V off. The measured values were interpolated or scaled from other doses, and the other elements and quantities are unchecked at this one. No measured shift was compared for B. Measured with Sc alone, in other stacks: −0.05 V for a whole film of its oxide, with fixed charge taken out (Adachi et al., ECS Transactions 11(4), 157, 2007).", "limits": "There is no silicon channel, gate metal or fixed charge, and the layer was put at the interface by hand. The potentials have no explicit long-range electrostatics. PET-MAD's energies favour large dipoles more than r²SCAN's do, so it probably exaggerates differences between layers. The slab's free faces can set its gap. The melt's height is fixed by an assumed volume for each oxide, which the added thickness mostly repeats.", "note": "This is one small glass. Its step scatters from glass to glass by 0.6 to 1.2 V, depending on the layer, so only the mean of many is a prediction. A state's shares are as the DFT code divides it among the atoms, and another division would give other shares.", "zero_of_the_shifts": "The blank only adds HfO₂ to HfO₂, which should shift nothing, yet its vacuum step lies 0.41 ± 0.05 V from that of the stack with no layer, for an unknown cause. So the zero of these shifts is unsure by about that much, and those from the blank were mostly more negative than the measured ones. This layer's mean shift is negative from the blank and positive from the stack with no layer, so the calculation doesn't show which way it moves a threshold.", "threshold_shift_of_all_cells_V": {"mean": -0.246, "standard_error": 0.081, "cells": 127, "mean_from_the_stack_with_no_layer": 0.161}, "r2SCAN": {"vacuum_step_hafnia_less_silica_eV": -1.611, "slab_gap_eV": 4.188, "highest_filled_state_shares": {"O": 0.94, "Si": 0.01, "Hf": 0.02, "Sc": 0.02, "B": 0.01}, "lowest_empty_state_shares": {"O": 0.39, "Si": 0.0, "Hf": 0.59, "Sc": 0.02, "B": 0.0}, "threshold_shift_V": -0.711, "largest_force_left_eV_per_angstrom": 0.077, "dopants": {"B": {"effective_coordination_number": 2.8, "oxygen_bond_angstrom": 1.355, "share_of_its_oxygens_on_Si": 0.12, "share_of_its_oxygens_on_Hf": 0.59}, "Sc": {"effective_coordination_number": 4.84, "oxygen_bond_angstrom": 2.075, "share_of_its_oxygens_on_Si": 0.3, "share_of_its_oxygens_on_Hf": 0.43}}, "Si_O_Si_bridges": 44, "oxygens_on_one_Si": 8, "O_O_bonds": 0}, "structure_from_the_learned_potentials": {"cell_angstrom": [10.5, 10.5, 30.0], "elements": "O O O O O Si Si O Si Si Si Si O O O O O O Si O O O Si O Si Si O Si Si O O O O O O Si O O O O Si O O O O Si Si Si O O O Si Si Si O O O O O O O Si O O O Si O O Si Si O O Hf Hf O Hf Hf O Hf O O O O O Hf O O O O Hf O O Hf Hf Hf Hf Hf O Hf O O Hf Hf O O O O O O O O Hf O O Hf O Hf O O O O O Hf O O Hf O O O O O Hf O O O O Hf O Hf O O O Hf O O O O O O O Sc Sc O O Sc B O O O B Sc O O O Sc O O B B O B B Sc O", "tags": "111000101010110100111100010011000101110011101011010100111101110001110000212121122211121111122121111122212111222222222221211111122122211121121222111111111111111111111111111111", "positions_angstrom": [[7.444, 0.619, 9.91], [1.085, 7.822, 9.704], [9.936, 8.442, 15.471], [3.056, 2.138, 5.453], [9.836, 2.84, 7.746], [6.588, 8.017, 8.703], [8.533, 5.646, 12.095], [6.633, 6.939, 7.498], [2.656, 8.236, 9.469], [5.746, 5.693, 7.01], [6.761, 3.266, 12.674], [9.728, 3.36, 6.192], [9.586, 9.682, 10.547], [6.697, 9.972, 15.1], [7.892, 8.933, 8.548], [5.162, 0.698, 11.392], [4.562, 0.267, 6.62], [6.863, 2.815, 7.686], [6.679, 8.031, 11.796], [2.962, 2.18, 11.078], [7.06, 3.469, 14.236], [6.48, 7.537, 10.248], [1.737, 2.535, 6.287], [1.404, 1.349, 7.363], [3.181, 6.99, 6.866], [0.409, 6.356, 10.124], [0.522, 5.616, 8.695], [4.098, 9.515, 7.487], [10.417, 9.736, 11.929], [7.174, 9.573, 11.926], [2.936, 9.624, 8.639], [5.341, 8.984, 8.376], [10.031, 4.957, 6.317], [9.586, 10.214, 13.203], [1.696, 6.51, 6.465], [1.377, 1.879, 11.246], [3.365, 8.548, 10.893], [2.94, 7.207, 13.016], [3.284, 7.019, 8.501], [5.412, 4.876, 8.372], [6.79, 0.55, 11.392], [0.595, 1.872, 9.831], [7.424, 4.473, 11.786], [1.871, 3.975, 7.055], [5.132, 3.138, 12.464], [6.883, 3.196, 6.091], [1.381, 7.008, 12.707], [4.559, 2.213, 11.255], [3.531, 8.483, 6.364], [1.103, 0.386, 11.875], [0.426, 2.668, 5.331], [3.764, 8.473, 12.472], [5.512, 3.273, 8.486], [0.095, 1.511, 8.318], [9.402, 6.088, 10.731], [7.757, 7.046, 12.486], [1.306, 5.92, 11.451], [9.352, 5.17, 13.403], [6.562, 4.777, 5.962], [4.169, 6.612, 15.538], [8.85, 1.536, 14.695], [8.592, 10.131, 9.342], [9.449, 0.382, 8.221], [4.343, 6.039, 6.286], [8.344, 2.953, 5.483], [7.783, 2.56, 15.384], [5.357, 2.832, 9.995], [5.295, 8.029, 12.603], [0.892, 5.282, 7.157], [4.426, 1.811, 6.244], [4.299, 2.592, 7.667], [5.72, 2.302, 5.396], [7.384, 1.667, 24.239], [0.224, 2.834, 20.372], [2.131, 0.524, 24.658], [0.414, 8.42, 20.503], [3.883, 1.674, 24.239], [5.631, 9.131, 20.896], [9.107, 0.348, 18.81], [2.128, 5.778, 24.666], [0.381, 2.927, 22.66], [9.131, 8.217, 24.608], [1.926, 0.316, 17.869], [2.876, 4.759, 14.41], [3.957, 2.574, 20.542], [5.636, 0.524, 24.662], [0.776, 6.47, 14.058], [9.428, 7.022, 20.355], [7.348, 3.987, 19.01], [7.362, 2.589, 20.522], [5.654, 1.427, 20.744], [0.379, 5.453, 22.852], [3.879, 6.928, 24.236], [0.846, 9.392, 16.794], [9.132, 9.585, 23.13], [5.669, 5.152, 19.151], [7.596, 8.168, 20.553], [1.849, 7.05, 20.083], [8.862, 5.401, 19.364], [8.446, 6.23, 17.568], [9.129, 5.776, 24.669], [0.38, 1.67, 24.239], [5.632, 9.588, 23.133], [3.992, 3.873, 18.991], [5.631, 5.78, 24.666], [2.186, 9.41, 21.003], [9.148, 9.459, 21.034], [2.138, 3.997, 20.994], [7.384, 0.202, 22.841], [5.63, 2.966, 24.613], [9.132, 2.962, 24.622], [2.13, 9.591, 23.13], [2.128, 8.219, 24.602], [0.38, 8.179, 22.649], [7.382, 6.924, 24.238], [0.38, 0.206, 22.844], [9.131, 4.334, 23.147], [7.39, 2.925, 22.66], [5.627, 8.22, 24.608], [7.481, 9.282, 18.926], [3.882, 8.18, 22.65], [9.531, 0.054, 16.829], [2.395, 5.247, 19.396], [6.023, 6.474, 17.54], [9.16, 1.547, 20.656], [5.718, 10.464, 19.13], [2.304, 5.344, 17.426], [7.386, 8.174, 22.652], [3.88, 5.452, 22.853], [4.33, 8.736, 18.66], [3.884, 0.206, 22.846], [5.631, 4.34, 23.144], [2.133, 2.965, 24.614], [0.275, 5.416, 16.274], [9.064, 4.094, 21.003], [7.029, 6.328, 20.09], [0.379, 6.926, 24.236], [5.509, 10.266, 17.059], [3.716, 8.149, 20.454], [9.13, 0.519, 24.66], [1.952, 1.702, 19.936], [7.383, 5.452, 22.852], [2.128, 4.338, 23.142], [3.883, 2.927, 22.657], [3.064, 9.131, 15.802], [0.675, 2.906, 15.178], [1.295, 7.456, 17.13], [0.04, 9.304, 18.785], [4.173, 6.252, 19.982], [8.564, 3.535, 16.39], [0.25, 1.374, 13.956], [9.379, 6.581, 15.242], [1.458, 10.459, 14.858], [0.286, 4.553, 19.068], [10.408, 3.428, 16.958], [2.508, 0.918, 18.887], [3.888, 0.978, 19.1], [5.623, 3.987, 20.994], [0.614, 8.334, 12.232], [7.269, 6.581, 16.901], [4.701, 8.28, 16.7], [3.315, 9.714, 13.438], [6.61, 1.664, 16.101], [7.281, 1.282, 18.864], [8.659, 9.939, 15.044], [0.797, 2.809, 12.459], [7.412, 7.032, 15.641], [2.654, 9.771, 14.673], [1.302, 6.125, 16.909], [10.209, 2.101, 18.494], [6.265, 0.33, 16.052], [3.522, 5.712, 14.945], [0.879, 4.414, 13.918], [7.379, 1.816, 12.208]]}, "structure_after_r2SCAN": {"cell_angstrom": [10.5, 10.5, 30.0], "elements": "O O O O O Si Si O Si Si Si Si O O O O O O Si O O O Si O Si Si O Si Si O O O O O O Si O O O O Si O O O O Si Si Si O O O Si Si Si O O O O O O O Si O O O Si O O Si Si O O Hf Hf O Hf Hf O Hf O O O O O Hf O O O O Hf O O Hf Hf Hf Hf Hf O Hf O O Hf Hf O O O O O O O O Hf O O Hf O Hf O O O O O Hf O O Hf O O O O O Hf O O O O Hf O Hf O O O Hf O O O O O O O Sc Sc O O Sc B O O O B Sc O O O Sc O O B B O B B Sc O", "tags": "111000101010110100111100010011000101110011101011010100111101110001110000212121122211121111122121111122212111222222222221211111122122211121121222111111111111111111111111111111", "positions_angstrom": [[7.517, 0.592, 9.944], [1.109, 7.794, 9.727], [9.891, 8.163, 15.246], [3.056, 2.138, 5.453], [9.836, 2.84, 7.746], [6.588, 8.017, 8.703], [8.543, 5.555, 12.07], [6.633, 6.939, 7.498], [2.667, 8.226, 9.464], [5.746, 5.693, 7.01], [6.784, 3.171, 12.693], [9.728, 3.36, 6.192], [9.641, 9.53, 10.474], [6.678, 9.743, 14.872], [7.892, 8.933, 8.548], [5.204, 0.637, 11.359], [4.562, 0.267, 6.62], [6.863, 2.815, 7.686], [6.71, 7.945, 11.776], [2.991, 2.084, 11.079], [7.093, 3.318, 14.264], [6.499, 7.479, 10.225], [1.737, 2.535, 6.287], [1.404, 1.349, 7.363], [3.181, 6.99, 6.866], [0.425, 6.319, 10.128], [0.522, 5.616, 8.695], [4.098, 9.515, 7.487], [10.488, 9.566, 11.842], [7.198, 9.485, 11.9], [2.936, 9.624, 8.639], [5.341, 8.984, 8.376], [10.031, 4.957, 6.317], [9.62, 10.066, 13.078], [1.696, 6.51, 6.465], [1.413, 1.747, 11.219], [3.426, 8.504, 10.862], [2.992, 7.05, 12.926], [3.284, 7.019, 8.501], [5.412, 4.876, 8.372], [6.827, 0.476, 11.4], [0.609, 1.83, 9.827], [7.424, 4.386, 11.796], [1.871, 3.975, 7.055], [5.161, 3.05, 12.469], [6.883, 3.196, 6.091], [1.427, 6.83, 12.683], [4.589, 2.147, 11.243], [3.531, 8.483, 6.364], [1.182, 0.21, 11.765], [0.426, 2.668, 5.331], [3.803, 8.339, 12.43], [5.512, 3.273, 8.486], [0.095, 1.511, 8.318], [9.417, 6.021, 10.727], [7.787, 6.962, 12.469], [1.334, 5.793, 11.392], [9.361, 5.046, 13.366], [6.562, 4.777, 5.962], [4.229, 6.258, 15.322], [8.859, 1.304, 14.633], [8.631, 10.095, 9.34], [9.449, 0.382, 8.221], [4.343, 6.039, 6.286], [8.344, 2.953, 5.483], [7.779, 2.291, 15.344], [5.36, 2.803, 9.987], [5.332, 7.904, 12.583], [0.892, 5.282, 7.157], [4.426, 1.811, 6.244], [4.299, 2.592, 7.667], [5.72, 2.302, 5.396], [7.353, 1.149, 24.024], [0.203, 2.362, 20.186], [2.1, 0.006, 24.444], [0.385, 7.928, 20.288], [3.852, 1.156, 24.024], [5.598, 8.644, 20.691], [9.074, -0.117, 18.66], [2.097, 5.259, 24.452], [0.35, 2.409, 22.445], [9.1, 7.699, 24.393], [1.884, -0.095, 17.686], [2.911, 4.446, 14.166], [3.928, 2.103, 20.333], [5.605, 0.005, 24.447], [0.872, 6.246, 14.032], [9.394, 6.544, 20.092], [7.292, 3.519, 18.801], [7.332, 2.123, 20.313], [5.631, 0.951, 20.546], [0.348, 4.934, 22.637], [3.848, 6.409, 24.021], [0.797, 8.996, 16.616], [9.101, 9.067, 22.915], [5.626, 4.685, 18.939], [7.563, 7.676, 20.337], [1.826, 6.582, 19.849], [8.818, 4.918, 19.124], [8.411, 5.851, 17.354], [9.098, 5.257, 24.454], [0.35, 1.152, 24.024], [5.602, 9.07, 22.918], [3.948, 3.407, 18.776], [5.6, 5.261, 24.451], [2.154, 8.92, 20.794], [9.115, 8.962, 20.822], [2.11, 3.528, 20.783], [7.353, -0.316, 22.626], [5.6, 2.448, 24.398], [9.101, 2.444, 24.407], [2.099, 9.073, 22.915], [2.097, 7.7, 24.387], [0.349, 7.66, 22.434], [7.351, 6.406, 24.024], [0.349, -0.313, 22.629], [9.1, 3.816, 22.932], [7.36, 2.407, 22.445], [5.596, 7.702, 24.393], [7.44, 8.808, 18.727], [3.851, 7.661, 22.435], [9.496, -0.315, 16.681], [2.37, 4.782, 19.18], [5.981, 6.037, 17.378], [9.129, 1.07, 20.482], [5.695, 10.015, 18.937], [2.276, 4.965, 17.214], [7.355, 7.656, 22.437], [3.849, 4.934, 22.638], [4.319, 8.285, 18.445], [3.854, -0.313, 22.631], [5.6, 3.822, 22.929], [2.102, 2.447, 24.399], [0.238, 4.99, 16.06], [9.029, 3.623, 20.778], [7.008, 5.829, 19.892], [0.348, 6.408, 24.021], [5.5, 9.904, 16.858], [3.69, 7.677, 20.238], [9.099, 0.0, 24.445], [1.932, 1.214, 19.793], [7.352, 4.933, 22.637], [2.097, 3.82, 22.928], [3.852, 2.409, 22.442], [3.005, 8.738, 15.676], [0.781, 2.586, 15.119], [1.164, 7.04, 16.937], [0.02, 8.86, 18.596], [4.144, 5.783, 19.787], [8.584, 3.178, 16.408], [0.283, 1.139, 13.886], [9.331, 6.305, 15.188], [1.446, 10.174, 14.782], [0.272, 4.093, 18.854], [10.453, 3.0, 16.862], [2.476, 0.462, 18.717], [3.861, 0.518, 18.909], [5.583, 3.505, 20.782], [0.643, 8.164, 12.238], [7.209, 6.233, 16.743], [4.713, 7.914, 16.489], [3.355, 9.56, 13.413], [6.572, 1.375, 15.98], [7.261, 0.823, 18.672], [8.638, 9.689, 14.861], [0.784, 2.62, 12.44], [7.334, 6.805, 15.53], [2.643, 9.502, 14.609], [1.245, 5.719, 16.708], [10.213, 1.634, 18.353], [6.24, 0.036, 15.87], [3.573, 5.377, 14.714], [0.878, 4.195, 13.928], [7.409, 1.729, 12.232]]}, "run_times": ["melt and quench of 2 cells with the learned potential PET-MAD, 64 runs (174 atoms): 3,039 to 5,379 s each on 4 vCPUs (AMD EPYC).", "r²SCAN relaxation, 127 runs (174 atoms): 98 to 826 s each on 16 vCPUs (AMD EPYC, Intel Xeon).", "HSE06 single point, 4 runs (174 atoms): 584 to 919 s each on 16 vCPUs (AMD EPYC, Intel Xeon)."]}